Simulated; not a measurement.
{"formula": "TiTaMo4", "space_group": "Cmmm", "property": "orbital make-up of the electronic states", "method": {"name": "r²SCAN, with Löwdin's projections of the states", "program": "our DFT code", "known_error": "In our tests on 61 crystals, our DFT code and VASP agreed within 0.05 eV on a centre and 1 point on a share nine times in ten, but another choice of orbitals often changes a share by 10 to 60% of itself, and typically moves a centre by 0.1 eV, or by 0.3 for an early metal's d and 0.7 for a metal's p."}, "notes": ["Our DFT code projects the states on free atoms' orbitals, made orthogonal by Löwdin's method, and our own script averages over energy, so counts and shares are approximate.", "A shell's centre is the mean energy of the middle 80% of its filled states, over all its element's atoms, and its marks are the means around their 10% and 90% points. Its count includes its share of the bonds, so a formally empty shell has one too.", "Energies are from the Fermi level, and states are counted down to −17 eV. A shell may have gaps between its marks, so its centre is a mean and needn't be a level. Weight in a distant band can pull a mark far out, and the centre too.", "Densities of states are of both spins, and are converged to about 5%, except beside narrow peaks and in dips. Those at the Fermi level are averaged over about 0.1 eV, so beside a steep edge they take in its tail.", "The rest of the states lies in shells that aren't named, such as most elements' outer s, or in no orbital, as between the atoms. Most metals' empty p shells aren't projected on, so their neighbours' counts and shares take in part of that weight.", "These states are calculated without spin–orbit coupling, which would split Ta 5d."], "structure": {"cell": {"a": 4.467, "b": 9.619, "c": 4.468}, "sites": [["Ti", "2a", 0, 0, 0], ["Ta", "2c", 0.5, 0, 0.5], ["Mo", "4i", 0, 0.3269, 0], ["Mo", "4j", 0, 0.1715, 0.5]], "relaxed_in": "r²SCAN", "starting_structure": "a calculated one from the Alexandria database"}, "values": {"filled_shells": {"Ti 3d": {"electrons_per_atom": 2.8, "centre_eV": -1.63, "lower_mark_eV": -3.6, "upper_mark_eV": -0.4}, "Ta 5d": {"electrons_per_atom": 3.9, "centre_eV": -2.2, "lower_mark_eV": -3.9, "upper_mark_eV": -0.6}, "Mo 4d": {"electrons_per_atom": 5.3, "centre_eV": -2.23, "lower_mark_eV": -4.0, "upper_mark_eV": -0.6}}, "states_at_the_fermi_level_per_eV_per_atom": 0.52, "mean_states_per_eV_per_atom_in_ranges_from_the_fermi_level": {"−1.5 to 0 eV": 1.16, "−0.3 to 0 eV": 0.66, "0 to 0.3 eV": 0.5, "0 to 1.5 eV": 0.52}, "shares_at_the_fermi_level_percent": {"Mo 4d": 47, "Ti 3d": 20, "Ta 5d": 13, "the rest": 20}, "states_at_the_fermi_level_per_eV_per_atom_of_its_element": {"Ti 3d": 0.62, "Ta 5d": 0.42, "Mo 4d": 0.37}}, "ground_state": {"method": "r²SCAN", "program": "our DFT code", "energy_above_hull_meV_per_atom": 0, "magnetic_order": "none"}, "notes_on_the_results": {"notes": ["Within 1.5 eV of the Fermi level the density of states, per eV and atom and averaged over about 0.1 eV, is highest (1.62) at −0.70 eV. It stays above half of that from −2.68 to −0.28 eV, which reaches beyond those 1.5 eV. Within 1.5 eV of the Fermi level it is lowest (0.41) at +0.60 eV."]}, "run_times": {"this_property": ["Our DFT code, r²SCAN single point with density of states (6 atoms, 648 k-points, 3,840-point k-mesh for the density of states): 23 s on 16 vCPUs (AMD EPYC)."]}}